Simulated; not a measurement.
{"formula": "SiSe2", "space_group": "P-4m2", "property": "band gap", "method": {"name": "HSE06, without phonons or spin–orbit coupling, but for the values that name the coupling", "program": "dft", "known_error": "In our tests on 150 semiconductors to which it gave 1 to 4 eV, HSE06 missed the measured gap by 0.3 eV on average, and was up to about 1 eV too narrow in ionic ones."}, "values": {"band_gap_eV": 1.81, "gap_type": "indirect", "valence_top_at": "R", "conduction_bottom_at": "M", "least_direct_gap_eV": 1.87, "least_direct_gap_at": "R", "band_gap_with_spin_orbit_eV": 1.81}, "measured": ["Measured on SiSe2 (phase not stated): band gap 2.4 eV."], "structure": {"cell": {"a": 3.557, "c": 5.87}, "sites": [["Si", "1a", 0, 0, 0], ["Se", "2g", 0, 0.5, 0.2483]], "relaxed_in": "r²SCAN+rVV10", "starting_structure": "a calculated one from the Alexandria database"}, "ground_state": {"method": "r²SCAN+rVV10", "program": "dft", "energy_above_hull_meV_per_atom": 62, "band_gap_eV": 1.23, "magnetic_order": "none"}, "notes_on_the_results": {"notes": ["Spin–orbit coupling doesn't change the gap in r²SCAN on this structure, and so is taken not to change HSE06's.", "The remaining notes are on the crystal's structure and ground state.", "The crystal's relaxation began in space group P1 with 3 atoms in the primitive cell, and ended within 0.03 Å of the higher symmetry of space group P-4m2.", "The crystal lies 62 meV per atom above another structure of this formula, one built by analogy with a form of SiS₂, in space group P2_1/c.", "Another structure of this formula, a measured one (COD 2107125) in space group Ibam, whose strongest bonds, judged by their lengths, form chains, lies 47 meV per atom below the crystal."]}, "run_times": {"this_property": ["HSE06 single point with band energies (3 atoms, 216 k-points, bands at 2 k-points): 13 s on 16 vCPUs (AMD EPYC).", "r²SCAN single point, 2 runs (3 atoms): 5 s (128 k-points) and 8 s (512 k-points) on 4 vCPUs (AMD EPYC).", "r²SCAN single point with band energies, 2 runs (3 atoms, 128 k-points): 6 s (bands at 23 k-points) and 9 s (bands at 139 k-points) on 4 vCPUs (AMD EPYC).", "r²SCAN+SOC single point with band energies (3 atoms, 128 k-points, with a search for the band edges over many further k-points): 18 s on 4 vCPUs (AMD EPYC).", "Together these used 6.5 vCPU-minutes.", "Of these, the runs added for a study of the band edges with spin–orbit coupling (methods run: r²SCAN, r²SCAN+SOC) used 3.1 vCPU-minutes.", "A calculation may also rest on runs that weren't added for it."]}}